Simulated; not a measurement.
{"formula": "Sr3Ir2O9", "space_group": "R-3c", "property": "orbital make-up of the electronic states", "method": {"name": "r²SCAN, with Löwdin's projections of the states", "program": "our DFT code", "known_error": "In our tests on 61 crystals, our DFT code and VASP agreed within 0.05 eV on a centre and 1 point on a share nine times in ten, but another choice of orbitals often changes a share by 10 to 60% of itself, and typically moves a centre by 0.1 eV, or by 0.3 for an early metal's d and 0.7 for a metal's p."}, "notes": ["Our DFT code projects the states on free atoms' orbitals, made orthogonal by Löwdin's method, and our own script averages over energy, so counts and shares are approximate.", "A shell's centre is the mean energy of the middle 80% of its filled states, over all its element's atoms, and its marks are the means around their 10% and 90% points. Its count includes its share of the bonds, so a formally empty shell has one too.", "What a shell has below the lowest energy that is counted, as in the 2s bands of N, O and F, is left out, so its count can be short.", "Energies are from the valence-band top, and states are counted down to −12 eV. A shell may have gaps between its marks, so its centre is a mean and needn't be a level. Weight in a distant band can pull a mark far out, and the centre too.", "The shares of the highest filled and the lowest empty state are means over any states that are degenerate with them. Those within 0.3 eV can differ, since a flatter band nearby can outweigh that state.", "The rest of the states lies in shells that aren't named, such as most elements' outer s, or in no orbital, as between the atoms. Most metals' empty p shells aren't projected on, so their neighbours' counts and shares take in part of that weight.", "The empty d shell of Sr is projected on for the shares, and not for the counts.", "The d shell of Sr is wide enough to take in part of the neighbours' states, so its weight in the filled states can be too high.", "These states are calculated without spin–orbit coupling, which would split Ir 5d.", "The remaining notes are on the crystal's structure and ground state.", "With spin–orbit coupling a gap in r²SCAN is usually too narrow, so it needn't be nearer the real one than the gap without.", "The magnetic orders were compared without spin–orbit coupling, which is strong on Ir, and can change which is lowest.", "r²SCAN can choose the wrong magnetic order, or give one to a crystal that really has none."], "caution": "The crystal's structure or ground state is in some doubt; see the notes after the results.", "structure": {"cell": {"a": 9.658, "c": 13.531}, "sites": [["Sr", "18e", 0.3347, 0, 0.25], ["Ir", "12c", 0, 0, 0.1472], ["O", "18e", 0.8452, 0, 0.25], ["O", "36f", 0.0022, 0.1707, 0.416]], "relaxed_in": "r²SCAN", "starting_structure": "a calculated one from the Alexandria database"}, "values": {"filled_shells": {"Ir 5d": {"electrons_per_atom": 6.1, "centre_eV": -5.05, "lower_mark_eV": -6.9, "upper_mark_eV": -0.3}, "O 2p": {"electrons_per_atom": 4.9, "centre_eV": -3.18, "lower_mark_eV": -6.4, "upper_mark_eV": -0.9}}, "shares_within_0.3_eV_of_the_valence_band_top_percent": {"O 2p": 58, "Ir 5d": 37, "Sr 4d": 3, "the rest": 2}, "shares_within_0.3_eV_of_the_conduction_band_bottom_percent": {"O 2p": 49, "Ir 5d": 45, "Sr 4d": 3, "the rest": 3}, "shares_of_the_highest_filled_state_percent": {"O 2p": 62, "Ir 5d": 34, "Sr 4d": 2, "the rest": 2}, "shares_of_the_lowest_empty_state_percent": {"O 2p": 47, "Ir 5d": 45, "Sr 4d": 5, "the rest": 3}}, "ground_state": {"method": "r²SCAN", "program": "our DFT code", "energy_above_hull_meV_per_atom": 26, "magnetic_order": "antiferromagnetic"}, "notes_on_the_results": {"notes": ["The remaining notes are on the crystal's structure and ground state.", "The crystal lies 26 meV per atom above another structure of this formula, one from our own calculations in space group Cm.", "Without a U, the gap in r²SCAN of a compound with moments on an open d shell can be several times too narrow."]}, "run_times": {"this_property": ["Our DFT code, r²SCAN single point with density of states, 2 runs (28 atoms, 4×4×4 k-mesh, 8×8×8 k-mesh for the density of states, spin-polarised): 2.0 to 2.2 min each on 16 vCPUs (AMD EPYC).", "Of these, the runs added for the analysis of the shells (methods run: r²SCAN) used 33 vCPU-minutes.", "Of these, the runs added for the analysis of the band edges (methods run: r²SCAN) used 36 vCPU-minutes.", "A calculation may also rest on runs that weren't added for it."]}}